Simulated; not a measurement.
{"formula": "VC4O6NH9Se", "space_group": "P-1", "property": "a calculation that gave no result", "of": {"calculation": "magnetocrystalline anisotropy", "settings": {"functional": "r2SCAN", "self-consistent": false}}, "method": {"name": "magnetocrystalline anisotropy, for the crystal as relaxed in r²SCAN+U+rVV10 (U = 1 eV on V)", "program": "dft"}, "notes": ["The remaining notes are on the crystal's structure and ground state.", "r²SCAN+U+rVV10 can choose the wrong magnetic order, or give one to a crystal that really has none.", "A U can give moments to a compound with one d electron that really has none, as it does the metal SrVO₃, and VO₂, whose ions really pair."], "structure": {"cell": {"a": 6.26, "b": 8.303, "c": 9.215, "alpha": 91.53, "beta": 105.66, "gamma": 107.88}, "sites": [["N", "2i", 0.0326, 0.0472, 0.2085], ["H", "2i", 0.0355, 0.8412, 0.0723], ["H", "2i", 0.0328, 0.1726, 0.1947], ["H", "2i", 0.18, 0.1783, 0.7375], ["H", "2i", 0.2264, 0.9854, 0.6808], ["H", "2i", 0.2622, 0.0388, 0.0827], ["H", "2i", 0.1932, 0.1217, 0.4414], ["H", "2i", 0.2373, 0.9365, 0.3684], ["H", "2i", 0.3356, 0.074, 0.8744], ["H", "2i", 0.3918, 0.1458, 0.331], ["V", "2i", 0.2496, 0.604, 0.8093], ["C", "2i", 0.0537, 0.5926, 0.4863], ["C", "2i", 0.0763, 0.9789, 0.0715], ["C", "2i", 0.1953, 0.0562, 0.7696], ["C", "2i", 0.2296, 0.0635, 0.3474], ["O", "2i", -0.0039, 0.6279, 0.3539], ["O", "2i", 0.0671, 0.3777, 0.1979], ["O", "2i", 0.1925, 0.6943, 0.6011], ["O", "2i", 0.227, 0.4454, 0.9648], ["O", "2i", 0.3979, 0.785, 0.9093], ["O", "2i", 0.4883, 0.5283, 0.7533], ["Se", "2i", 0.2823, 0.5289, 0.1482]], "relaxed_in": "r²SCAN+U+rVV10 (U = 1 eV on V)", "starting_structure": "a measured one from the Crystallography Open Database"}, "ground_state": {"method": "r²SCAN+U+rVV10", "program": "dft", "energy_above_hull_meV_per_atom": 220, "magnetic_order": "antiferromagnetic"}, "notes_on_the_results": {"notes": ["The anisotropy is not settled, since second variation couldn't be solved, and self-consistent runs alone aren't made for an order of so low a symmetry. The finest k-mesh has 24 points, with a smearing of 0.05 eV."]}, "run_times": {"this_calculation": ["r²SCAN single point with force-theorem magnetic anisotropy, stopped by an error (44 atoms, 24 k-points, spin-polarised): 2.8 min on 16 vCPUs (AMD EPYC).", "r²SCAN single point (44 atoms, 24 k-points, spin-polarised): 43 s on 16 vCPUs (AMD EPYC).", "pymatgen, Ewald sums of magnetic dipoles: 1 s on 4 vCPUs (AMD EPYC).", "Together these used 57 vCPU-minutes."]}}